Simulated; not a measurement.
{"formula": "Fe3Zn13", "space_group": "Amm2", "property": "altermagnetism and spin splitting", "method": {"name": "r²SCAN", "program": "dft", "known_error": "Its classing of a given order agreed with a second analysis for all 137 antiferromagnets in our tests, so it is as sure as the calculated order and structure."}, "notes": ["In the calculated order, spins are parallel out to 4.60 Å, and opposed in all of the Fe1–Fe2 pairs at 5.17 Å and in none of the Fe1–Fe1 pairs at 5.35 Å. An element's sites are numbered as they come in the structure. The real crystal's pattern can be another.", "The remaining notes are on the crystal's structure and ground state.", "r²SCAN puts the magnetic metals Cr, Fe and Co too low in energy beside many of their compounds, so one that has been made can seem unstable, most of all where that element is among its competing phases.", "r²SCAN can give a metal moments that are too large, or that the real one lacks, and can choose the wrong order."], "caution": "The crystal's structure or ground state is in some doubt; see the notes after the results.", "structure": {"cell": {"a": 5.35, "b": 8.666, "c": 9.304}, "sites": [["Fe", "2a", 0, 0, 0], ["Fe", "4c", 0.2383, 0, 0.2293], ["Zn", "2a", 0, 0, 0.4868], ["Zn", "2b", 0.5, 0, 0.4857], ["Zn", "2b", 0.5, 0, 0.9885], ["Zn", "4c", 0.2457, 0, 0.7448], ["Zn", "4d", 0, 0.2469, 0.3236], ["Zn", "4e", 0.5, 0.2411, 0.3184], ["Zn", "8f", 0.2474, 0.2452, 0.0731]], "relaxed_in": "r²SCAN", "starting_structure": "a calculated one from the Alexandria database"}, "values": {"is_altermagnet": false, "largest_spin_moment_within_a_sphere_μB": 2.75}, "ground_state": {"method": "r²SCAN", "program": "dft", "energy_above_hull_meV_per_atom": 28, "magnetic_order": "antiferromagnetic", "kind_of_order_is_decided_in_this_method": false}, "notes_on_the_results": {"notes": ["It isn't an altermagnet, since a translation takes one spin's atoms to the other's, which makes the two spins' bands the same at every k-point. None of the orders that were searched is one.", "The remaining notes are on the crystal's structure and ground state.", "The magnetic order is undecided, since the lowest states are too close to rank with confidence."]}}